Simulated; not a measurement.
{"formula": "Y11Ta5O28", "space_group": "Pm", "property": "electric field gradients and quadrupole couplings", "method": {"name": "r²SCAN", "program": "dft", "known_error": "In our tests on 74 crystals, 83 quadrupole couplings of various elements lay typically 10% from the measured ones, and within 25% four times in five, though small ones can be far off."}, "notes": ["The gradients are for atoms at rest. Vzz is the tensor's principal value of largest size. A coupling is the size of eQVzz/h, for the isotope's tabulated quadrupole moment Q (Stone, IAEA, INDC(NDS)-0833, 2021). A site's number counts its element's sites in the structure's order.", "Spin–orbit coupling is left out, which can move the gradients at and beside Ta. In our tests it moved some heavy elements' by next to nothing, and Bi's in Bi₂Se₃ by over half.", "The remaining notes are on the crystal's structure and ground state.", "The gap in r²SCAN is typically 20 to 30% too narrow, by our tests."], "caution": "Some of these results are doubtful; see the notes after them.", "values": {"sites": {"Y1": {"Vzz_1e21_V_per_m2": 11.4, "asymmetry": 0.71}, "Y2": {"Vzz_1e21_V_per_m2": 9.34, "asymmetry": 0.26}, "Y3": {"Vzz_1e21_V_per_m2": -9.49, "asymmetry": 0.61}, "Y4": {"Vzz_1e21_V_per_m2": -13.7, "asymmetry": 0.49}, "Y5": {"Vzz_1e21_V_per_m2": 5.83, "asymmetry": 0.97}, "Y6": {"Vzz_1e21_V_per_m2": -9.94, "asymmetry": 0.64}, "Y7": {"Vzz_1e21_V_per_m2": 11.2, "asymmetry": 0.87}, "Y8": {"Vzz_1e21_V_per_m2": 10.4, "asymmetry": 0.82}, "Y9": {"Vzz_1e21_V_per_m2": 9.06, "asymmetry": 0.88}, "Ta1": {"Vzz_1e21_V_per_m2": -15.4, "asymmetry": 0.31, "isotope": "181Ta", "quadrupole_coupling_size_MHz": 1183, "highest_NQR_line_MHz": 251}, "Ta2": {"Vzz_1e21_V_per_m2": 29.0, "asymmetry": 0.31, "isotope": "181Ta", "quadrupole_coupling_size_MHz": 2219, "highest_NQR_line_MHz": 471}, "Ta3": {"Vzz_1e21_V_per_m2": 27.8, "asymmetry": 0.36, "isotope": "181Ta", "quadrupole_coupling_size_MHz": 2128, "highest_NQR_line_MHz": 450}, "O1": {"Vzz_1e21_V_per_m2": -3.01, "asymmetry": 0.42, "Vzz_axis": "at 44° to its shortest bond (to Y)", "isotope": "17O", "quadrupole_coupling_size_MHz": 1.86, "highest_NQR_line_MHz": 0.541}, "O2": {"Vzz_1e21_V_per_m2": -3.36, "asymmetry": 0.7, "Vzz_axis": "at 87° to its shortest bond (to Ta)", "isotope": "17O", "quadrupole_coupling_size_MHz": 2.08, "highest_NQR_line_MHz": 0.578}, "O3": {"Vzz_1e21_V_per_m2": 0.67, "asymmetry": 0.91, "Vzz_axis": "along b", "isotope": "17O", "quadrupole_coupling_size_MHz": 0.414, "highest_NQR_line_MHz": 0.111}, "O4": {"Vzz_1e21_V_per_m2": -1.03, "asymmetry": 0.64, "Vzz_axis": "at 89° to its shortest bond (to Ta)", "isotope": "17O", "quadrupole_coupling_size_MHz": 0.64, "highest_NQR_line_MHz": 0.18}, "O5": {"Vzz_1e21_V_per_m2": -1.93, "asymmetry": 0.33, "Vzz_axis": "at 25° to its shortest bond (to Y)", "isotope": "17O", "quadrupole_coupling_size_MHz": 1.2, "highest_NQR_line_MHz": 0.352}, "O6": {"Vzz_1e21_V_per_m2": -1.13, "asymmetry": 0.39, "Vzz_axis": "at 19° to its shortest bond (to Y)", "isotope": "17O", "quadrupole_coupling_size_MHz": 0.7, "highest_NQR_line_MHz": 0.204}, "O7": {"Vzz_1e21_V_per_m2": -0.79, "asymmetry": 0.49, "Vzz_axis": "towards a neighbouring Y", "isotope": "17O", "quadrupole_coupling_size_MHz": 0.492, "highest_NQR_line_MHz": 0.141}, "O8": {"Vzz_1e21_V_per_m2": 2.23, "asymmetry": 0.53, "Vzz_axis": "towards a neighbouring Ta", "isotope": "17O", "quadrupole_coupling_size_MHz": 1.38, "highest_NQR_line_MHz": 0.394}, "O9": {"Vzz_1e21_V_per_m2": -2.57, "asymmetry": 0.52, "Vzz_axis": "at 89° to its shortest bond (to Ta)", "isotope": "17O", "quadrupole_coupling_size_MHz": 1.59, "highest_NQR_line_MHz": 0.454}, "O10": {"Vzz_1e21_V_per_m2": 1.43, "asymmetry": 0.73, "Vzz_axis": "towards a neighbouring Ta", "isotope": "17O", "quadrupole_coupling_size_MHz": 0.885, "highest_NQR_line_MHz": 0.245}, "O11": {"Vzz_1e21_V_per_m2": -2.56, "asymmetry": 0.17, "Vzz_axis": "at 29° to its shortest bond (to Y)", "isotope": "17O", "quadrupole_coupling_size_MHz": 1.58, "highest_NQR_line_MHz": 0.472}, "O12": {"Vzz_1e21_V_per_m2": -1.88, "asymmetry": 0.55, "Vzz_axis": "at 84° to its shortest bond (to Ta)", "isotope": "17O", "quadrupole_coupling_size_MHz": 1.16, "highest_NQR_line_MHz": 0.331}, "O13": {"Vzz_1e21_V_per_m2": -2.62, "asymmetry": 0.92, "Vzz_axis": "at 80° to its shortest bond (to Ta)", "isotope": "17O", "quadrupole_coupling_size_MHz": 1.62, "highest_NQR_line_MHz": 0.434}, "O14": {"Vzz_1e21_V_per_m2": 2.87, "asymmetry": 0.59, "Vzz_axis": "at 60° to its shortest bond (to Ta)", "isotope": "17O", "quadrupole_coupling_size_MHz": 1.78, "highest_NQR_line_MHz": 0.504}, "O15": {"Vzz_1e21_V_per_m2": 3.24, "asymmetry": 0.66, "Vzz_axis": "at 23° to its shortest bond (to Ta)", "isotope": "17O", "quadrupole_coupling_size_MHz": 2.0, "highest_NQR_line_MHz": 0.561}, "O16": {"Vzz_1e21_V_per_m2": 1.54, "asymmetry": 0.94, "Vzz_axis": "at 78° to its shortest bond (to Ta)", "isotope": "17O", "quadrupole_coupling_size_MHz": 0.953, "highest_NQR_line_MHz": 0.254}, "O17": {"Vzz_1e21_V_per_m2": -1.67, "asymmetry": 0.93, "Vzz_axis": "at 37° to its shortest bond (to Ta)", "isotope": "17O", "quadrupole_coupling_size_MHz": 1.03, "highest_NQR_line_MHz": 0.277}, "O18": {"Vzz_1e21_V_per_m2": -2.76, "asymmetry": 0.82, "Vzz_axis": "at 81° to its shortest bond (to Ta)", "isotope": "17O", "quadrupole_coupling_size_MHz": 1.71, "highest_NQR_line_MHz": 0.466}, "O19": {"Vzz_1e21_V_per_m2": 1.57, "asymmetry": 0.46, "Vzz_axis": "at 67° to its shortest bond (to Ta)", "isotope": "17O", "quadrupole_coupling_size_MHz": 0.971, "highest_NQR_line_MHz": 0.281}, "O20": {"Vzz_1e21_V_per_m2": -1.99, "asymmetry": 0.68, "Vzz_axis": "at 61° to its shortest bond (to Ta)", "isotope": "17O", "quadrupole_coupling_size_MHz": 1.23, "highest_NQR_line_MHz": 0.345}}}, "structure": {"cell": {"a": 7.394, "b": 7.376, "c": 10.431, "beta": 90.19}, "sites": [["Y", "1a", 0, 0, 0], ["Y", "1a", 0.0174, 0, 0.5163], ["Y", "1a", 0.4836, 0, 0.5114], ["Y", "1a", 0.5258, 0, 0.0007], ["Y", "1b", 0.027, 0.5, 0.9797], ["Y", "1b", 0.5172, 0.5, 0.4779], ["Y", "1b", 0.9973, 0.5, 0.4908], ["Y", "2c", 0.2364, 0.2426, 0.2493], ["Y", "2c", 0.7512, 0.2484, 0.7417], ["Ta", "1b", 0.4947, 0.5, 0.9709], ["Ta", "2c", 0.2505, 0.2763, 0.7312], ["Ta", "2c", 0.7576, 0.2517, 0.2418], ["O", "1a", 0.2478, 0, 0.3803], ["O", "1a", 0.2577, 0, 0.6757], ["O", "1a", 0.2678, 0, 0.1114], ["O", "1a", 0.7458, 0, 0.1688], ["O", "1a", 0.7597, 0, 0.8771], ["O", "1a", 0.7472, 0, 0.6119], ["O", "1b", 0.2503, 0.5, 0.3672], ["O", "1b", 0.2797, 0.5, 0.8408], ["O", "1b", 0.291, 0.5, 0.0921], ["O", "1b", 0.74, 0.5, 0.8832], ["O", "1b", 0.7522, 0.5, 0.6085], ["O", "1b", 0.7568, 0.5, 0.3126], ["O", "2c", 0.0341, 0.2641, 0.6205], ["O", "2c", 0.0592, 0.2324, 0.8656], ["O", "2c", 0.4666, 0.2455, 0.8756], ["O", "2c", 0.4649, 0.273, 0.6187], ["O", "2c", 0.5503, 0.2167, 0.3542], ["O", "2c", 0.5996, 0.3156, 0.0975], ["O", "2c", 0.9519, 0.2182, 0.3668], ["O", "2c", 0.9751, 0.2772, 0.1243]], "relaxed_in": "r²SCAN", "starting_structure": "a calculated one from the Materials Project"}, "ground_state": {"method": "r²SCAN", "program": "dft", "energy_above_hull_meV_per_atom": 30, "magnetic_order": "none"}, "notes_on_the_results": {"notes": ["By Löwdin's projections, O1's p orbital along the axis of Vzz holds 1.70 electrons, and the two across it 1.66 each on average; O15's p orbital along the axis of Vzz holds 1.63 electrons, and the two across it 1.70 each on average; O2's p orbital along the axis of Vzz holds 1.72 electrons, and the two across it 1.66 each on average. These counts move charge from anions to cations, so they compare only between sites with like neighbours, and to about 0.03 electron. In our tests an imbalance of under 0.2 electron followed the gradient poorly.", "Where the asymmetry is near 1, Vzz's sign and axis say little.", "The remaining notes are on the crystal's structure and ground state.", "Another structure of this formula, one from the Materials Project in space group P1, lies 9 meV per atom below the crystal."]}, "run_times": {"this_property": ["r²SCAN single point with electric field gradients (44 atoms, 72 k-points): 35 s on 16 vCPUs (AMD EPYC).", "r²SCAN single point (44 atoms, 72 k-points): 37 s on 16 vCPUs (AMD EPYC).", "Together these used 19 vCPU-minutes."]}}